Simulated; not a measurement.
{"formula": "La2RhPtGe4", "space_group": "Amm2", "property": "orbital make-up of the electronic states", "method": {"name": "r²SCAN, with Löwdin's projections of the states", "program": "our DFT code", "known_error": "In our tests on 61 crystals, our DFT code and VASP agreed within 0.05 eV on a centre and 1 point on a share nine times in ten, but another choice of orbitals often changes a share by 10 to 60% of itself, and typically moves a centre by 0.1 eV, or by 0.3 for an early metal's d and 0.7 for a metal's p."}, "notes": ["Our DFT code projects the states on free atoms' orbitals, made orthogonal by Löwdin's method, and our own script averages over energy, so counts and shares are approximate.", "A shell's centre is the mean energy of the middle 80% of its filled states, over all its element's atoms, and its marks are the means around their 10% and 90% points. Its count includes its share of the bonds, so a formally empty shell has one too.", "Energies are from the Fermi level, and states are counted down to −12 eV, or −17 for La 5d, Ge 4s and Ge 4p. A shell may have gaps between its marks, so its centre is a mean and needn't be a level. Weight in a distant band can pull a mark far out, and the centre too.", "Densities of states are of both spins, and are converged to about 5%, except beside narrow peaks and in dips. Those at the Fermi level are averaged over about 0.1 eV, so beside a steep edge they take in its tail.", "The rest of the states lies in shells that aren't named, such as most elements' outer s, or in no orbital, as between the atoms. Most metals' empty p shells aren't projected on, so their neighbours' counts and shares take in part of that weight.", "The d shell of La is wide enough to take in part of the neighbours' states, so its weight in the filled states and at the Fermi level can be too high.", "The f shell of La is empty in the free atom, so its count is mixed in from other states, and its weight in the filled states and at the Fermi level depends much on the projection.", "These states are calculated without spin–orbit coupling, which would split Pt 5d."], "structure": {"cell": {"a": 4.406, "b": 4.402, "c": 17.255}, "sites": [["La", "2a", 0, 0, 0], ["La", "2b", 0.5, 0, 0.2174], ["Rh", "2a", 0, 0, 0.7905], ["Pt", "2b", 0.5, 0, 0.43], ["Ge", "2a", 0, 0, 0.3576], ["Ge", "2a", 0, 0, 0.6497], ["Ge", "2b", 0.5, 0, 0.5726], ["Ge", "2b", 0.5, 0, 0.8565]], "relaxed_in": "r²SCAN", "starting_structure": "a calculated one from the Open Quantum Materials Database"}, "values": {"filled_shells": {"La 5d": {"electrons_per_atom": 2.1, "centre_eV": -2.52, "lower_mark_eV": -8.2, "upper_mark_eV": -0.4}, "La 4f": {"electrons_per_atom": 0.2, "centre_eV": -1.79, "lower_mark_eV": -5.6, "upper_mark_eV": -0.2}, "Rh 4d": {"electrons_per_atom": 8.3, "centre_eV": -2.79, "lower_mark_eV": -4.8, "upper_mark_eV": -1.1}, "Pt 5d": {"electrons_per_atom": 8.9, "centre_eV": -4.05, "lower_mark_eV": -5.9, "upper_mark_eV": -2.1}, "Ge 4s": {"electrons_per_atom": 1.4, "centre_eV": -8.85, "lower_mark_eV": -10.6, "upper_mark_eV": -3.6}, "Ge 4p": {"electrons_per_atom": 2.7, "centre_eV": -3.14, "lower_mark_eV": -6.7, "upper_mark_eV": -0.7}}, "states_at_the_fermi_level_per_eV_per_atom": 0.43, "mean_states_per_eV_per_atom_in_ranges_from_the_fermi_level": {"−1.5 to 0 eV": 0.59, "−0.3 to 0 eV": 0.48, "0 to 0.3 eV": 0.36, "0 to 1.5 eV": 0.35}, "shares_at_the_fermi_level_percent": {"Ge 4p": 36, "La 5d": 29, "Rh 4d": 12, "Pt 5d": 6, "Ge 4s": 6, "La 4f": 5, "the rest": 6}, "states_at_the_fermi_level_per_eV_per_atom_of_its_element": {"La 5d": 0.51, "La 4f": 0.09, "Rh 4d": 0.41, "Pt 5d": 0.22, "Ge 4s": 0.049, "Ge 4p": 0.31}}, "ground_state": {"method": "r²SCAN", "program": "our DFT code", "energy_above_hull_meV_per_atom": 0, "magnetic_order": "none"}, "notes_on_the_results": {"notes": ["Within 1.5 eV of the Fermi level the density of states, per eV and atom and averaged over about 0.1 eV, is highest (0.75) at the lower end of that range. Within 1.5 eV of the Fermi level it is lowest (0.31) at +1.25 eV."]}, "run_times": {"this_property": ["Our DFT code, r²SCAN single point with density of states (8 atoms, 8×8×8 k-mesh, 3,840-point k-mesh for the density of states): 76 s on 16 vCPUs (AMD EPYC)."]}}